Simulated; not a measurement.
{"formula": "Ba2GeP2", "space_group": "P2_1/c", "property": "Seebeck coefficient against doping and temperature", "of": {"carriers": "holes"}, "method": {"name": "Boltzmann equation at a constant relaxation time, on r²SCAN's bands with spin–orbit coupling and without rVV10", "program": "The DFT code and BoltzTraP2 26.3.1", "known_error": "In our tests on 18 doped crystals with gaps under 1 eV in r²SCAN, it missed 76 measured coefficients by 24 μV/K in the median, and nine in ten by under 100. Our checks add no k-points between the lines that a note describes, so a value can occasionally be off by several times what they show, above all where many bands cross near an edge, as in a supercell."}, "notes": ["The undoped values hang on the gap, and the coefficient above all on the assumption that electrons and holes have the same relaxation time. At 300 K they hold only for a perfect crystal, since a real one's defects can outnumber so few carriers.", "Each mass is that of one parabolic band with as many holes and the same conductivity or Seebeck coefficient. Those are of the holes alone, and count the undoped crystal's own among them.", "The values without an axis are for grains of all orientations side by side. In so low a symmetry the axes are the conductivity's principal ones, which are found anew at each doping and temperature.", "While one sign of carrier conducts, the coefficient depends on how the relaxation time changes with energy, and not on its length. The second set of values has scattering in proportion to the density of states, which in doped crystals missed measurements by more, nearly always falling short, and sometimes had the wrong sign.", "The highest power factor is sought among the dopings of 10¹⁷ to 10²¹ per cm³ that give the coefficient the carriers' own sign, and leave the Fermi level within 0.5 eV of the gap.", "Doping only moves the Fermi level in the static crystal's bands, which is crude at 10²¹ per cm³. Phonon drag and polarons are left out, and whether the crystal can be so doped or so heated isn't calculated."], "caution": "Some of these results are doubtful; see the notes after them.", "values": {"net_doping_per_cm3": [1e+18, 1e+19, 1e+20, 1e+21], "seebeck_coefficient_microvolt_per_K": {"300 K": [534, 339, 170, 65], "600 K": [566, 456, 267, 102], "900 K": [-160, 290, 307, 122]}, "seebeck_coefficient_with_scattering_by_density_of_states_microvolt_per_K": {"300 K": [448, 254, 90, 17], "600 K": [452, 363, 177, 46], "900 K": [-258, 151, 232, 73]}, "seebeck_coefficient_by_axis_microvolt_per_K": {"best conducting": {"300 K": [530, 334, 159, 72], "600 K": [620, 439, 248, 116], "900 K": [-224, 292, 307, 138]}, "second": {"300 K": [556, 362, 194, 57], "600 K": [550, 484, 293, 88], "900 K": [-421, 404, 312, 105]}, "third": {"300 K": [499, 306, 156, 64], "600 K": [391, 444, 261, 92], "900 K": [323, -15, 290, 108]}}, "conductivity_over_relaxation_time_1e18_per_ohm_m_s": {"300 K": [0.025, 0.24, 2.3, 16], "600 K": [0.02, 0.19, 1.8, 14], "900 K": [0.16, 0.2, 1.4, 11]}, "conductivity_over_relaxation_time_by_axis_1e18_per_ohm_m_s": {"best conducting": {"300 K": [0.043, 0.42, 3.9, 23], "600 K": [0.031, 0.29, 2.8, 20], "900 K": [0.24, 0.27, 2.1, 18]}, "second": {"300 K": [0.022, 0.22, 2.2, 19], "600 K": [0.023, 0.21, 2.1, 16], "900 K": [0.13, 0.23, 1.8, 13]}, "third": {"300 K": [0.0094, 0.09, 0.69, 5.4], "600 K": [0.0074, 0.06, 0.56, 4.3], "900 K": [0.1, 0.088, 0.44, 3.4]}}, "undoped_seebeck_coefficient_microvolt_per_K": {"300 K": -431, "600 K": -278, "900 K": -224}, "undoped_seebeck_coefficient_with_scattering_by_density_of_states_microvolt_per_K": {"300 K": -492, "600 K": -358, "900 K": -300}, "undoped_seebeck_coefficient_by_axis_microvolt_per_K": {"best conducting": {"300 K": -767, "600 K": -402, "900 K": -281}, "second": {"300 K": -925, "600 K": -582, "900 K": -444}, "third": {"300 K": 674, "600 K": 400, "900 K": 274}}, "undoped_conductivity_over_relaxation_time_1e18_per_ohm_m_s": {"300 K": 4.4e-06, "600 K": 0.01, "900 K": 0.17}, "undoped_conductivity_over_relaxation_time_by_axis_1e18_per_ohm_m_s": {"best conducting": {"300 K": 6.1e-06, "600 K": 0.015, "900 K": 0.26}, "second": {"300 K": 3.6e-06, "600 K": 0.0083, "900 K": 0.14}, "third": {"300 K": 3.5e-06, "600 K": 0.0066, "900 K": 0.094}}, "undoped_carriers_of_each_sign_per_cm3": {"300 K": 61000000000000.0, "600 K": 1.7e+17, "900 K": 3.3e+18}, "fermi_level_below_the_valence_band_top_eV": {"300 K": [-0.09, -0.03, 0.05, 0.18], "600 K": [-0.25, -0.14, -0.01, 0.16], "900 K": [-0.35, -0.26, -0.09, 0.13]}, "conductivity_mass_in_electron_masses": {"300 K": [1.1, 1.2, 1.3, 1.8], "600 K": [1.5, 1.5, 1.6, 2.1], "900 K": [1.9, 1.9, 2.0, 2.5]}, "seebeck_mass_in_electron_masses": {"300 K": [1.4, 1.4, 1.6, 2.2], "600 K": [1.7, 1.8, 1.8, 1.9], "900 K": [1.7, 1.7, 1.7, 1.5]}, "highest_power_factor_over_relaxation_time_1e10_W_per_m_K2_s": {"300 K": 7.7, "600 K": 17, "900 K": 20}, "doping_at_that_power_factor_per_cm3": {"300 K": 4e+20, "600 K": 4e+20, "900 K": 5e+20}, "seebeck_coefficient_at_that_power_factor_microvolt_per_K": {"300 K": 103, "600 K": 160, "900 K": 184}, "gap_of_these_bands_eV": 0.68}, "structure": {"cell": {"a": 8.561, "b": 9.536, "c": 7.493, "beta": 105.97}, "sites": [["Ba", "4e", 0.0077, 0.1427, 0.2611], ["Ba", "4e", 0.4805, 0.6628, 0.0993], ["Ge", "4e", 0.357, 0.0296, 0.9737], ["P", "4e", 0.2369, 0.5988, 0.6582], ["P", "4e", 0.2446, 0.096, 0.6726]], "relaxed_in": "r²SCAN+rVV10", "starting_structure": "a calculated one from the Materials Project"}, "ground_state": {"method": "r²SCAN+rVV10", "program": "dft", "energy_above_hull_meV_per_atom": 0, "magnetic_order": "none"}, "notes_on_the_results": {"notes": ["The undoped crystal's own electrons and holes change the coefficient by 10 μV/K or more up to 10¹⁸ per cm³ at 600 K and up to 10¹⁹ at 900 K, and the second set's often at heavier doping and lower temperature too. Those values, of which some even have their sign reversed, hang on the gap, and on giving electrons and holes the same relaxation time. r²SCAN usually makes a gap too narrow. HSE06 gives these bands a gap of 0.94 eV.", "The bands have a gap of 0.68 eV, against a gap of 0.68 eV without spin–orbit coupling.", "Within 0.3 eV of their top, the valence bands have maxima at Γ (one valley), at the zone-boundary point k = (0, 0.5, 0) (one valley, 0.10 eV lower) and at a point near k = (0.4, 0, −0.2) (2 valleys, 0.11 eV lower). Here k is in the reciprocal axes of the conventional cell. Valleys with a barrier of under 15 meV between them count as one. Where two bands cross, the interpolation can make the crossing look like a valley.", "The sums count the calculated bands' states within 1.2 eV of the band edges, with BoltzTraP2's limit on the Fermi function's argument (fd._FD_XMAX) set to 60. For the second set, our script finds the mean squared velocity at each energy in bins of 0.005 meV, on up to eight randomly shifted k-meshes.", "BoltzTraP2 interpolated the bands from 930 k-points that symmetry leaves distinct, and misses further points near the edges by about 2 meV. The crystal's lattice planes lie up to 9.5 Å apart, so each k-point near a band edge was put on a line of 12 across the zone, at right angles to those planes. As a check, the sums were repeated with lines of half as many, and with a Fourier series that is smoother from one line to the next, each time with other random shifts. That changes the given tables of Seebeck coefficients and conductivities by 5% or less, with a coefficient's size taken as at least 86 μV/K and at most 500.", "The remaining notes are on the crystal's structure and ground state.", "At its size, the gap in r²SCAN+rVV10 is typically 20 to 40% too narrow, by our tests, and can be under half the real one."]}, "run_times": {"this_property": ["r²SCAN single point (20 atoms, 20 k-points): 18 s on 4 vCPUs (AMD EPYC).", "r²SCAN single point (20 atoms, 72 k-points): 11 s on 16 vCPUs (AMD EPYC).", "r²SCAN single point with band energies, 4 runs (20 atoms, 40 k-points): from 14 s (bands at 48 k-points) to 28 s (bands at 103 k-points) on 16 vCPUs (AMD EPYC), summing to 83 s.", "r²SCAN+SOC single point with band energies, 5 runs (20 atoms, 36 k-points): from 26 s (bands at 5 k-points) to 2.7 min (bands at 170 k-points) on 16 vCPUs (AMD EPYC), summing to 7.7 min.", "r²SCAN+SOC single point with band energies, 3 runs (20 atoms, 36 k-points): from 2.2 min to 3.1 min (both of those: bands at 174 k-points) on 16 vCPUs (Intel Xeon), summing to 7.8 min.", "BoltzTraP2, band interpolation and Boltzmann transport, 3 runs (20 atoms, 15 bands): from 17 s to 33 s (both of those: 930 irreducible k-points) on 4 vCPUs (Intel Xeon), summing to 80 s.", "BoltzTraP2, band interpolation and search for valleys (20 atoms, 15 bands, 413 irreducible k-points): 7 s on 4 vCPUs (Intel Xeon).", "Together these used 4.7 vCPU-hours."]}}